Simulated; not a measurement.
{"subject": "Segregation of Zn to the coincidence interface of Cu(111) with Ta-terminated WC-type TaN(0001)", "series": ["Guests at the coincidence interface of Cu(111) with Ta-terminated WC-type TaN(0001), in which the guest changes", "Zn at the interfaces of Cu (fcc), in which the other material or the faces that meet changes"], "method": "Plane-wave PAW r²SCAN, at a cutoff of 510 eV, with no spin–orbit coupling, zero-point energy or entropy. The periodic cell has 147 sites and one guest for every 0.66 nm² of the interface, 8.8 Å from its images. Its size is fixed, and its second interface, whose atoms are held, is 14.7 Å away across the Cu. The learned potential PET-MAD proposed forms at the interface from 19 starts. r²SCAN relaxed 6 of those forms, mostly the likeliest to be lowest. The perfect crystal, in a cell of 108 sites, was searched likewise. The starts had the guest both on sites and in holes, and an atom that it replaces goes to the perfect crystal. A guest beside a vacancy wasn't tried, and a large one may lie lower there. Nor was it tried on the sites of the TaN or inside that, where it may lie lower. Relaxations ran to 0.015 eV/Å, looser than the program's default, on 6 k-points with a Gaussian smearing of 0.25 eV. Each energy is a single point on 33 k-points, at a smearing of 0.15 eV, with a search for lower electronic states, extrapolated to no smearing. In those the program solves a few k-points and interpolates to the rest, which isn't its default, and the search's trials take a coarser mesh. The other cells' meshes are about as dense. The other methods are such single points on r²SCAN's lowest structures, scaled to their own volume of Cu: PBEsol (480 eV, lengths × 0.9964) and RPBE (480 eV, lengths × 1.0269). Neighbours are an element's atoms up to 1.25 times as far as its nearest. A segregation energy is a form's energy less that of the guest's lowest form in the perfect crystal, so a negative one means that the interface binds it. Whether the guest would dissolve or precipitate isn't tested.", "known_errors": "In our tests on 6 cases at interfaces, twice the area moved the lowest segregation energy by 0.04 eV on average (8% of the mean size, and at most 0.11 eV), and the change in the work of separation by 0.07 eV on average (8% of the mean size, and at most 0.18 eV). Harder searches on other potentials found a form over 0.05 eV lower, in the bulk or at the interface, in none of 20 random cases, and on the faces in 4 of 20. None of those tests had a compound wire or SiO2. ", "lab_check": "Too few measurements could be compared to pass or fail our segregation energies at interfaces. Against the only one, a loosely measured enthalpy at Al's interface with Al₂O₃, r²SCAN bound the guest too weakly, by 57% of the measured size.", "clean_interface": {"method": "r²SCAN", "surface_cells_of_wire_and_partner": [4, 3], "angle_between_their_shortest_lattice_vectors_deg": 30.0, "wire_strain_percent": 0, "partner_principal_strains_percent": [-0.6, -0.6], "wire_thickness_A": 14.7, "partner_thickness_A": 11.0, "wire_atoms_in_a_full_layer": 12, "wire_atoms_added_at_the_interface": 0, "wires_outer_layers": [{"atoms": 12, "spacing_from_the_partners_first_layer_A": 2.31}], "pairs_across_the_interface": {"Cu-N": {"shortest_A": 3.84}, "Cu-Ta": {"shortest_A": 2.54, "within_3.62_A": {"pairs_per_nm2": 54.2, "mean_A": 2.9}}}, "work_of_separation_J_m2": 3.86, "work_of_parting_one_layer_within_the_wire_J_m2": 3.1, "found_by": "learned potentials' searches over translations and the number of the wire's atoms, with the lowest forms relaxed in r²SCAN. The orientation and termination were chosen, and the interface was kept sharp."}, "in_the_perfect_crystal": [{"form": "in place of Cu", "r²SCAN": {"site_without_the_guest": {"neighbours": "12 Cu at a mean 2.53 Å", "Voronoi_volume_A3": 11.4}, "guest_to_neighbours_A": {"Cu": [2.54, 2.54, 2.54, 2.54, 2.54, 2.54, 2.54, 2.54, 2.54, 2.54, 2.54, 2.54]}, "guest_Voronoi_volume_A3": 11.6, "largest_move_of_the_host_A": 0.02, "guest_Bader_charge_e": 0.24}}], "at_the_interface": [{"form": "in place of Cu, 1.1 Å from the plane", "such_places_per_nm2": 4.52, "r²SCAN": {"site_without_the_guest": {"neighbours": "9 Cu at a mean 2.54 Å and 3 Ta at a mean 2.82 Å", "Voronoi_volume_A3": 12.3}, "guest_to_neighbours_A": {"Cu": [2.37, 2.37, 2.37, 2.57, 2.57, 2.57, 2.71, 2.71, 2.71], "Ta": [2.85, 2.85, 2.85]}, "guest_Voronoi_volume_A3": 12.5, "largest_move_of_the_host_A": 0.02, "guest_Bader_charge_e": 0.01, "segregation_energy_eV": -0.06}}, {"form": "in place of Cu, 3.2 Å from the plane", "such_places_per_nm2": 13.55, "r²SCAN": {"site_without_the_guest": {"neighbours": "12 Cu at a mean 2.53 Å", "Voronoi_volume_A3": 11.5}, "guest_to_neighbours_A": {"Cu": [2.49, 2.5, 2.53, 2.53, 2.54, 2.55, 2.55, 2.55, 2.57, 2.58, 2.58, 2.62]}, "guest_Voronoi_volume_A3": 11.7, "largest_move_of_the_host_A": 0.03, "guest_Bader_charge_e": 0.23, "segregation_energy_eV": -0.03}}, {"form": "in place of Cu, 3.2 Å from the plane (the tightest site)", "such_places_per_nm2": 4.52, "r²SCAN": {"site_without_the_guest": {"neighbours": "12 Cu at a mean 2.53 Å", "Voronoi_volume_A3": 11.5}, "guest_to_neighbours_A": {"Cu": [2.5, 2.5, 2.5, 2.55, 2.55, 2.55, 2.56, 2.56, 2.56, 2.58, 2.58, 2.58]}, "guest_Voronoi_volume_A3": 11.7, "largest_move_of_the_host_A": 0.02, "guest_Bader_charge_e": 0.23, "segregation_energy_eV": -0.02}}, {"form": "in place of Cu, 1.2 Å from the plane (the roomiest site)", "such_places_per_nm2": 13.55, "r²SCAN": {"site_without_the_guest": {"neighbours": "9 Cu at a mean 2.54 Å and 3 Ta at a mean 2.93 Å", "Voronoi_volume_A3": 12.6}, "guest_to_neighbours_A": {"Cu": [2.37, 2.46, 2.54, 2.54, 2.54, 2.58, 2.58, 2.61, 2.7], "Ta": [2.63, 3.11, 3.13]}, "guest_Voronoi_volume_A3": 12.8, "largest_move_of_the_host_A": 0.09, "guest_Bader_charge_e": 0.04, "segregation_energy_eV": 0.06}}, {"form": "interstitial, 1.1 Å from the plane", "such_places_per_nm2": 4.52, "r²SCAN": {"nearest_site_of_the_clean_cell_A": 1.47, "guest_to_neighbours_A": {"Cu": [2.3, 2.3, 2.3, 2.57, 2.58, 2.58, 2.61, 2.61, 2.62], "Ta": [2.87, 2.87, 2.88]}, "guest_Voronoi_volume_A3": 11.9, "largest_move_of_the_host_A": 0.86, "guest_Bader_charge_e": 0.04, "segregation_energy_eV": 0.81}}, {"form": "near a site of Cu, whose atom it has pushed into a hole, 1.1 Å from the plane", "such_places_per_nm2": 13.55, "r²SCAN": {"site_without_the_guest": {"neighbours": "9 Cu at a mean 2.54 Å and 3 Ta at a mean 2.93 Å", "Voronoi_volume_A3": 12.6}, "guest_off_that_site_A": 0.68, "guest_to_neighbours_A": {"Cu": [2.34, 2.36, 2.37, 2.43, 2.43, 2.51, 2.77], "Ta": [2.7, 2.79, 2.94]}, "guest_Voronoi_volume_A3": 12.3, "largest_move_of_the_host_but_for_the_pushed_atom_A": 0.85, "guest_Bader_charge_e": -0.03, "segregation_energy_eV": 0.92}}], "lowest_form": {"segregation_energy_eV": {"r²SCAN": -0.06, "PBEsol": -0.03, "RPBE": -0.05}, "agreement": "In r²SCAN the interface binds the guest. In PBEsol and RPBE the value is within 0.05 eV of zero. They span 0.03 eV, or 50% of the largest."}, "cohesion": {"method": "The cell is parted between its two materials by 13 Å of vacuum, with a dipole correction, and relaxed. The change in the work of separation is the guest's energy on the faces less that in its lowest form at the interface (Rice and Wang's measure), so a positive one strengthens it and a negative one embrittles it. This is ideal brittle parting, with no plasticity, and it matters only as far as the guest gathers there. r²SCAN relaxed 6 of the potential's forms on the faces. The two materials stay joined at the cell's second interface.", "lab_check": "This sort missed its lab check, of the sign of a guest's effect on adhesion. With the guest in the lowest form that counted on either face, r²SCAN (in some cases r²SCAN+rVV10) had the right sign in 12 of 13 cases where it lowers a measured adhesion, and in 6 of 11 where it raises one (3 of 11 before we found values on oxides' faces unsound, and stopped counting them). With the guest kept on the wire's face those were 9 of 13 and 9 of 11. Most of the measurements are loose, and a bare face can be far more reactive than a real one.", "doubts": ["Some of these results are doubtful; see the notes after them."], "with_the_guest_on_the_face_of_the_wire": {"form": "in place of Cu, 0.2 Å beyond the outermost plane of the face of Cu", "r²SCAN": {"site_without_the_guest": {"neighbours": "9 Cu at a mean 2.52 Å"}, "guest_to_neighbours_A": {"Cu": [2.54, 2.54, 2.54, 2.54, 2.54, 2.54, 2.63, 2.63, 2.63]}, "largest_move_of_the_host_A": 0.03, "guest_Bader_charge_e": 0.19, "change_in_work_function_eV": -0.01, "segregation_energy_eV": -0.25}, "change_in_work_of_separation_eV_per_guest": {"r²SCAN": -0.19, "PBEsol": -0.23, "RPBE": -0.16}, "at_this_coverage": {"r²SCAN": {"J_m2": -0.05, "percent_of_the_clean_work": -1.2}}, "agreement": "The methods agree on the sign. In r²SCAN, PBEsol and RPBE it lowers the work of this parting, which isn't the easiest. They span 0.07 eV, or 30% of the largest."}, "with_the_guest_on_the_face_of_the_other_material": {"form": "added, 2.0 Å beyond the outermost plane of the face of TaN", "r²SCAN": {"guest_to_neighbours_A": {"Ta": [2.67, 2.67, 2.67]}, "largest_move_of_the_host_A": 0.04, "guest_Bader_charge_e": -0.22, "change_in_work_function_eV": -0.62, "segregation_energy_eV": -0.28}, "change_in_work_of_separation_eV_per_guest": {"r²SCAN": -0.23, "PBEsol": -0.09}, "at_this_coverage": {"r²SCAN": {"J_m2": -0.06, "percent_of_the_clean_work": -1.4}}}, "notes_on_the_results": {"doubts": ["In r²SCAN, on the faces, the cell without the guest is magnetic, which may be an artefact.", "The clean Cu parts more easily within itself, so this isn't where the joint would break, and its own atoms may also gain by staying on the other face."]}}, "structure": {"about": "The lowest form at the interface, relaxed in r²SCAN, in Å, from the guest outwards. The interface is normal to z.", "cell": [[7.585, 4.379, 0.0], [-7.585, 4.379, 0.0], [0.0, 0.0, 25.724]], "atoms": "Zn 0.00 0.00 0.00; Cu -1.18 2.05 -0.01; Cu -1.18 -2.05 -0.02; Cu 2.37 0.00 -0.02; Cu -1.29 0.70 -2.11; Cu 1.25 0.77 -2.11; Cu 0.04 -1.46 -2.11; Cu -2.71 -0.01 -0.01; Cu 1.35 2.35 -0.01; Cu 1.36 -2.34 -0.01; Ta 0.83 -1.44 2.31; Ta 0.83 1.44 2.31; Ta -1.67 0.00 2.31; Cu -2.53 -1.46 -2.09; Cu 0.00 2.92 -2.09; Cu 2.53 -1.46 -2.09; Ta 3.40 0.00 2.31; Ta -1.70 -2.94 2.31; Ta -1.70 2.95 2.31; N 1.69 0.00 3.78; N -0.85 -1.46 3.78; N -0.85 1.47 3.78; Cu -2.49 2.93 -2.09; Cu -1.29 -3.62 -2.09; Cu 3.78 0.69 -2.09; Cu 3.88 -2.04 -0.01; Cu 3.89 2.04 -0.01; Cu -0.01 1.46 -4.16; Cu -1.26 -0.74 -4.16; Cu 1.27 -0.72 -4.16; Cu -3.82 0.76 -2.09; Ta -4.23 -1.44 2.30; Ta -4.23 1.44 2.30; N 1.68 -2.91 3.78; Cu -5.06 0.00 0.03; Cu 5.06 0.00 0.03; N 1.68 2.92 3.78; N -3.37 0.00 3.77; Cu 0.00 -2.92 -4.16; Cu -2.53 1.46 -4.16; Cu 2.53 1.46 -4.16; Ta 0.84 -1.46 5.20; Ta 0.84 1.46 5.20; Ta -1.69 0.00 5.20; Cu -5.01 -1.45 -2.09; Cu -3.78 -0.72 -4.16; Cu 2.52 -2.92 -4.15; Cu 1.27 3.64 -4.15; Cu 3.80 -0.73 -4.16; N 4.21 -1.46 3.78; N 4.21 1.47 3.78; Ta 3.37 0.00 5.20; Ta -1.69 -2.92 5.20; Ta -1.69 2.92 5.20; Cu 0.00 0.00 -6.22; Cu 5.05 1.46 -4.16; Cu -6.33 0.69 -2.09; Cu 1.26 2.19 -6.22; Cu 1.26 -2.19 -6.22; Cu -2.53 0.00 -6.22; Cu -1.27 -2.19 -6.22; Cu -1.27 2.19 -6.22; Cu 2.53 0.00 -6.22; Ta -4.22 -1.46 5.20; Ta -4.22 1.46 5.20; N 1.68 0.00 6.65; N -0.85 -1.46 6.65; N -0.85 1.46 6.65; Ta -6.72 0.00 2.30; Cu 7.41 -0.01 -0.01; N 1.68 -2.92 6.65; N 1.68 2.92 6.65; N -3.37 0.00 6.65; Cu 3.79 -2.19 -6.22; Cu 6.33 -0.72 -4.16; Cu -3.79 -2.19 -6.22; N 6.74 0.00 3.78; N 4.21 -1.46 6.65; N 4.21 1.46 6.65; Cu -5.06 0.00 -6.22; Cu 5.06 0.00 -6.22; Ta 0.84 -1.46 8.10; Ta 0.84 1.46 8.10; Ta -1.69 0.00 8.10; Cu -0.01 -1.46 -8.28; Cu 1.27 0.72 -8.28; Cu -1.26 0.74 -8.28; Ta -6.75 0.00 5.20; Ta 3.37 0.00 8.10; Ta -1.69 -2.92 8.10; Ta -1.69 2.92 8.10; Cu 2.53 -1.46 -8.29; Cu 0.00 2.92 -8.29; Cu -2.53 -1.46 -8.29; Cu 2.52 2.92 -8.28; Cu 1.27 -3.64 -8.28; Cu -3.79 0.72 -8.28; Cu 3.79 0.74 -8.28; Ta -4.22 -1.46 8.10; Ta -4.22 1.46 8.10; N 6.74 0.00 6.65; N 1.69 0.00 9.52; N -0.85 -1.46 9.52; N -0.85 1.47 9.52; Cu 5.05 -1.46 -8.28; Cu -7.58 0.00 -6.22; N 1.68 -2.91 9.52; N 1.68 2.92 9.52; N -3.37 0.00 9.52; Cu 6.32 0.72 -8.28; Cu 1.24 -0.76 -10.35; Cu -1.28 -0.69 -10.35; Cu 0.04 1.45 -10.35; N 4.21 -1.46 9.52; N 4.21 1.47 9.52; Ta -6.75 0.00 8.10; Cu 0.00 -2.92 -10.35; Cu 2.53 1.46 -10.35; Cu -2.53 1.46 -10.35; Cu 3.78 -0.69 -10.35; Cu -1.29 3.62 -10.34; Cu -2.49 -2.92 -10.35; Cu -3.82 -0.76 -10.34; Ta 0.83 -1.44 10.99; Ta 0.83 1.44 10.99; Ta -1.66 0.00 10.99; Ta 3.39 0.00 10.99; Ta -1.70 -2.94 10.99; Ta -1.70 2.94 10.99; Cu -5.02 1.45 -10.35; N 6.74 0.00 9.52; Ta -4.23 -1.44 10.99; Ta -4.23 1.44 10.99; Cu -6.34 -0.69 -10.35; Cu 0.00 0.00 -12.46; Cu 2.35 0.00 -12.42; Cu -1.18 -2.04 -12.42; Cu -1.18 2.04 -12.42; Cu 1.35 -2.34 -12.42; Cu 1.35 2.34 -12.42; Cu -2.70 0.01 -12.42; Ta -6.72 0.00 10.99; Cu 3.87 2.04 -12.42; Cu 3.88 -2.04 -12.42; Cu 5.05 0.00 -12.46; Cu -5.06 0.00 -12.46; Cu 7.41 0.01 -12.42"}, "run_times": ["relaxations with the learned potential PET-MAD, which propose the guest's sites, 3 runs (108 to 147 atoms): 79 to 364 s each on 16 vCPUs (AMD EPYC).", "r²SCAN relaxation, 4 runs (108 to 109 atoms): 95 to 672 s each on 8 vCPUs (AMD EPYC, Intel Xeon).", "r²SCAN single point, with a search for lower electronic states, in the DFT code, 11 runs (108 to 148 atoms): 36 to 220 s each on one H200.", "PBEsol stresses of the perfect crystal, for its lattice, in the DFT code (1 atoms): 4 s on 16 vCPUs (AMD EPYC).", "PBEsol single point, with a search for lower electronic states, in the DFT code, 5 runs (108 to 147 atoms): 22 to 85 s each on one H200.", "RPBE stresses of the perfect crystal, for its lattice, in the DFT code (1 atoms): 5 s on 16 vCPUs (AMD EPYC).", "RPBE single point, with a search for lower electronic states, in the DFT code, 4 runs (108 to 147 atoms): 23 to 85 s each on one H200.", "RPBE single point, with a search for lower electronic states, in the DFT code, 2 runs (108 to 148 atoms): 30 to 62 s each on one H100.", "r²SCAN relaxation, in which at least one calculation stopped for want of memory, 10 runs: 416 to 1,422 s each on 8 vCPUs (AMD EPYC, Intel Xeon).", "r²SCAN relaxation, 13 runs (147 to 148 atoms): 230 to 2,582 s each on 16 vCPUs (AMD EPYC, Intel Xeon).", "r²SCAN relaxation, 5 runs (147 atoms): 14 to 31 s each on one H200.", "PBEsol single point, with a search for lower electronic states, in the DFT code (147 atoms): 542 s on 16 vCPUs (AMD EPYC).", "RPBE single point, with a search for lower electronic states, in the DFT code (147 atoms): 888 s on 16 vCPUs (AMD EPYC).", "r²SCAN single point, with a search for lower electronic states, in the DFT code, in which at least one calculation stopped for want of memory (147 atoms): 4,611 s on 16 vCPUs (AMD EPYC).", "r²SCAN single point, with a search for lower electronic states, in the DFT code (148 atoms): 9,091 s on 32 vCPUs (Intel Xeon).", "PBEsol single point, with a search for lower electronic states, in the DFT code (148 atoms): 53 s on one H100."]}